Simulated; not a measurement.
{"series": "An insertion into one of a surface atom's bonds (the surface: Ge(110), with one H on each top Ge atom; the site: 1; the bond: to *Ge (a back bond); the atom's end groups: H; the atom's bonds to the solid: 3)", "what_changes": "the etchant", "about": "These values are gathered from the members' own records, and the series may have further members that aren't given here. A pair of members is compared in the methods that have both. The methods disagree on it if two put it in opposite orders, each by more than any stated margin, and it's otherwise too close to tell if one is within that margin. Signs are counted likewise. A percentage is null where the mean size is within the margin. Agreement between methods doesn't show that they're right.", "quantities": [{"quantity": "the adsorption energy, in eV", "methods_and_checks": [{"for": ["CF₂"], "about": "Plane-wave PAW DFT on slabs in VASP 6.6.1, with no zero-point terms. A learned potential proposed the structures, r²SCAN+rVV10 converged them, and any other method is a single point on those. Where 17 saddles from the same search were set against experiments, mostly for small molecules on silicon and metals, r²SCAN+rVV10's energy from the gas was off by 0.38 eV on average (70% of their mean size), and too low in 16. Against seven measured activation energies of eliminations from silanes, halodisilanes and germanes in the gas, r²SCAN+rVV10 with zero-point terms was off by 0.18 eV on average (8%), and missed our mark on the changes between like reactions (0.28 eV off, or about 100% of their mean size). On those molecules ωB97M-V (7%) and CCSD(T) (5%) met our marks. These checks, and any counts of repeated searches, are from calculations in our DFT code, another code. The quickest 26 of 28 steps that were searched afresh in both codes had the same sort of outcome, though in one a search found only a part of the path. Their r²SCAN+rVV10 barriers and other energies differed by a mean 0.018 eV (under 2%), and by at most 0.05 eV but for two reaction energies (0.13 and 0.28 eV), whose searches probably found different products. The other 2 weren't compared. RPBE has no dispersion term, so can put a state that dispersion binds, as it does a large adsorbed molecule, far too high. The methods' agreement is therefore also counted without it."}, {"for": ["N₂O"], "about": "Plane-wave PAW DFT on slabs in VASP 6.6.1, with no zero-point terms. A learned potential proposed the structures, r²SCAN+rVV10 converged them, and any other method is a single point on those. Where 17 saddles from the same search were set against experiments, mostly for small molecules on silicon and metals, r²SCAN+rVV10's energy from the gas was off by 0.38 eV on average (70% of their mean size), and too low in 16. Against seven measured activation energies of eliminations from silanes, halodisilanes and germanes in the gas, r²SCAN+rVV10 with zero-point terms was off by 0.18 eV on average (8%), and missed our mark on the changes between like reactions (0.28 eV off, or about 100% of their mean size). On those molecules ωB97M-V (7%) and CCSD(T) (5%) met our marks. These checks, and any counts of repeated searches, are from calculations in our DFT code, another code. The quickest 26 of 28 steps that were searched afresh in both codes had the same sort of outcome, though in one a search found only a part of the path. Their r²SCAN+rVV10 barriers and other energies differed by a mean 0.018 eV (under 2%), and by at most 0.05 eV but for two reaction energies (0.13 and 0.28 eV), whose searches probably found different products. The other 2 weren't compared. RPBE has no dispersion term, so can put a state that dispersion binds, as it does a large adsorbed molecule, far too high. The methods' agreement is therefore also counted without it. A value “on a cluster” is a hybrid's on the slab, corrected to the named method on a cluster that is cut from it, and so isn't independent of that hybrid's."}], "members": [{"member": "CF₂", "note": "Its own record lists a doubt.", "r²SCAN+rVV10": -0.13, "HSE06-D3(BJ)": -0.13, "rev-vdW-DF2": -0.13, "RPBE": 0.08}, {"member": "N₂O", "r²SCAN+rVV10": -0.14, "HSE06-D3(BJ)": -0.14, "rev-vdW-DF2": -0.14, "RPBE": 0.05, "ωB97M-V on a cluster": -0.13}], "agreement": {"margin": 0.03, "all methods but RPBE and ωB97M-V on a cluster": {"on_each_member's_sign": {"agree": 2, "disagree": 0}, "on_each_pair's_order": {"agree": 0, "disagree": 0, "too_close_to_tell": 1}}, "all methods": {"on_each_member's_sign": {"agree": 0, "disagree": 2}, "on_each_pair's_order": {"agree": 0, "disagree": 0, "too_close_to_tell": 1}}, "HSE06-D3(BJ) against r²SCAN+rVV10": {"on_each_member's_sign": {"agree": 2, "disagree": 0}, "on_each_pair's_order": {"agree": 0, "disagree": 0, "too_close_to_tell": 1}, "mean_difference": 0.0, "mean_absolute_difference_as_percent_of_the_mean_size": 0.0, "mean_absolute_difference_in_changes_between_members_as_percent_of_their_mean_size": null}, "rev-vdW-DF2 against r²SCAN+rVV10": {"on_each_member's_sign": {"agree": 2, "disagree": 0}, "on_each_pair's_order": {"agree": 0, "disagree": 0, "too_close_to_tell": 1}, "mean_difference": 0.0, "mean_absolute_difference_as_percent_of_the_mean_size": 0.0, "mean_absolute_difference_in_changes_between_members_as_percent_of_their_mean_size": null}, "RPBE against r²SCAN+rVV10": {"on_each_member's_sign": {"agree": 0, "disagree": 2}, "on_each_pair's_order": {"agree": 0, "disagree": 0, "too_close_to_tell": 1}, "mean_difference": 0.2, "mean_absolute_difference_as_percent_of_the_mean_size": 148.1, "mean_absolute_difference_in_changes_between_members_as_percent_of_their_mean_size": null}}}, {"quantity": "the reaction energy, in eV", "methods_and_checks": [{"for": ["CF₂"], "about": "Plane-wave PAW DFT on slabs in VASP 6.6.1, with no zero-point terms. A learned potential proposed the structures, r²SCAN+rVV10 converged them, and any other method is a single point on those. Where 17 saddles from the same search were set against experiments, mostly for small molecules on silicon and metals, r²SCAN+rVV10's energy from the gas was off by 0.38 eV on average (70% of their mean size), and too low in 16. Against seven measured activation energies of eliminations from silanes, halodisilanes and germanes in the gas, r²SCAN+rVV10 with zero-point terms was off by 0.18 eV on average (8%), and missed our mark on the changes between like reactions (0.28 eV off, or about 100% of their mean size). On those molecules ωB97M-V (7%) and CCSD(T) (5%) met our marks. These checks, and any counts of repeated searches, are from calculations in our DFT code, another code. The quickest 26 of 28 steps that were searched afresh in both codes had the same sort of outcome, though in one a search found only a part of the path. Their r²SCAN+rVV10 barriers and other energies differed by a mean 0.018 eV (under 2%), and by at most 0.05 eV but for two reaction energies (0.13 and 0.28 eV), whose searches probably found different products. The other 2 weren't compared. RPBE has no dispersion term, so can put a state that dispersion binds, as it does a large adsorbed molecule, far too high. The methods' agreement is therefore also counted without it."}, {"for": ["N₂O"], "about": "Plane-wave PAW DFT on slabs in VASP 6.6.1, with no zero-point terms. A learned potential proposed the structures, r²SCAN+rVV10 converged them, and any other method is a single point on those. Where 17 saddles from the same search were set against experiments, mostly for small molecules on silicon and metals, r²SCAN+rVV10's energy from the gas was off by 0.38 eV on average (70% of their mean size), and too low in 16. Against seven measured activation energies of eliminations from silanes, halodisilanes and germanes in the gas, r²SCAN+rVV10 with zero-point terms was off by 0.18 eV on average (8%), and missed our mark on the changes between like reactions (0.28 eV off, or about 100% of their mean size). On those molecules ωB97M-V (7%) and CCSD(T) (5%) met our marks. These checks, and any counts of repeated searches, are from calculations in our DFT code, another code. The quickest 26 of 28 steps that were searched afresh in both codes had the same sort of outcome, though in one a search found only a part of the path. Their r²SCAN+rVV10 barriers and other energies differed by a mean 0.018 eV (under 2%), and by at most 0.05 eV but for two reaction energies (0.13 and 0.28 eV), whose searches probably found different products. The other 2 weren't compared. RPBE has no dispersion term, so can put a state that dispersion binds, as it does a large adsorbed molecule, far too high. The methods' agreement is therefore also counted without it. A value “on a cluster” is a hybrid's on the slab, corrected to the named method on a cluster that is cut from it, and so isn't independent of that hybrid's."}], "members": [{"member": "CF₂", "note": "Its own record lists a doubt.", "r²SCAN+rVV10": -1.19, "HSE06-D3(BJ)": -1.0, "rev-vdW-DF2": -1.04, "RPBE": -0.2}, {"member": "N₂O", "r²SCAN+rVV10": -2.39, "HSE06-D3(BJ)": -2.37, "rev-vdW-DF2": -2.2, "RPBE": -1.97, "ωB97M-V on a cluster": -2.98}], "agreement": {"margin": 0.03, "all methods but RPBE and ωB97M-V on a cluster": {"on_each_member's_sign": {"agree": 2, "disagree": 0}, "on_each_pair's_order": {"agree": 1, "disagree": 0}}, "all methods": {"on_each_member's_sign": {"agree": 2, "disagree": 0}, "on_each_pair's_order": {"agree": 1, "disagree": 0}}, "HSE06-D3(BJ) against r²SCAN+rVV10": {"on_each_member's_sign": {"agree": 2, "disagree": 0}, "on_each_pair's_order": {"agree": 1, "disagree": 0}, "mean_difference": 0.105, "mean_absolute_difference_as_percent_of_the_mean_size": 5.9, "mean_absolute_difference_in_changes_between_members_as_percent_of_their_mean_size": 14.2}, "rev-vdW-DF2 against r²SCAN+rVV10": {"on_each_member's_sign": {"agree": 2, "disagree": 0}, "on_each_pair's_order": {"agree": 1, "disagree": 0}, "mean_difference": 0.17, "mean_absolute_difference_as_percent_of_the_mean_size": 9.5, "mean_absolute_difference_in_changes_between_members_as_percent_of_their_mean_size": 3.3}, "RPBE against r²SCAN+rVV10": {"on_each_member's_sign": {"agree": 2, "disagree": 0}, "on_each_pair's_order": {"agree": 1, "disagree": 0}, "mean_difference": 0.705, "mean_absolute_difference_as_percent_of_the_mean_size": 39.4, "mean_absolute_difference_in_changes_between_members_as_percent_of_their_mean_size": 47.5}}}]}